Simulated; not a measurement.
{"formula": "HfTa3N6", "space_group": "P2_1/m", "property": "electric field gradients and quadrupole couplings", "method": {"name": "r²SCAN", "program": "dft", "known_error": "In our tests on 74 crystals, 83 quadrupole couplings of various elements lay typically 10% from the measured ones, and within 25% four times in five, though small ones can be far off."}, "notes": ["The gradients are for atoms at rest. Vzz is the tensor's principal value of largest size. A coupling is the size of eQVzz/h, for the isotope's tabulated quadrupole moment Q (Stone, IAEA, INDC(NDS)-0833, 2021). A site's number counts its element's sites in the structure's order.", "Spin–orbit coupling is left out, which can move the gradients at and beside Hf and Ta. In our tests it moved some heavy elements' by next to nothing, and Bi's in Bi₂Se₃ by over half."], "caution": "Some of these results are doubtful; see the notes after them.", "structure": {"cell": {"a": 8.54, "b": 3.076, "c": 8.709, "beta": 107.98}, "sites": [["Hf", "2e", 0.0503, 0.25, 0.1915], ["Ta", "2e", 0.1679, 0.25, 0.5817], ["Ta", "2e", 0.4325, 0.25, 0.326], ["Ta", "2e", 0.685, 0.25, 0.0159], ["N", "2e", 0.1241, 0.25, 0.9635], ["N", "2e", 0.3986, 0.25, 0.5633], ["N", "2e", 0.474, 0.25, 0.1098], ["N", "2e", 0.7342, 0.25, 0.7685], ["N", "2e", 0.8006, 0.25, 0.2555], ["N", "2e", 0.921, 0.25, 0.5921]], "relaxed_in": "r²SCAN", "starting_structure": "a calculated one from the Alexandria database"}, "values": {"sites": {"Hf": {"Vzz_1e21_V_per_m2": 4.4, "asymmetry": 0.34, "isotope": "177Hf", "quadrupole_coupling_size_MHz": 359, "highest_NQR_line_MHz": 76.0}, "Ta1": {"Vzz_1e21_V_per_m2": 11.6, "asymmetry": 0.13, "isotope": "181Ta", "quadrupole_coupling_size_MHz": 893, "highest_NQR_line_MHz": 191}, "Ta2": {"Vzz_1e21_V_per_m2": 9.31, "asymmetry": 0.26, "isotope": "181Ta", "quadrupole_coupling_size_MHz": 714, "highest_NQR_line_MHz": 152}, "Ta3": {"Vzz_1e21_V_per_m2": -26.6, "asymmetry": 0.01, "isotope": "181Ta", "quadrupole_coupling_size_MHz": 2038, "highest_NQR_line_MHz": 437}, "N1": {"Vzz_1e21_V_per_m2": -3.41, "asymmetry": 0.01, "Vzz_axis": "along c", "isotope": "14N", "quadrupole_coupling_size_MHz": 1.68, "highest_NQR_line_MHz": 1.27}, "N2": {"Vzz_1e21_V_per_m2": -0.89, "asymmetry": 0.68, "Vzz_axis": "towards a neighbouring Ta", "isotope": "14N", "quadrupole_coupling_size_MHz": 0.44, "highest_NQR_line_MHz": 0.405}, "N3": {"Vzz_1e21_V_per_m2": -1.17, "asymmetry": 0.3, "Vzz_axis": "towards a neighbouring Ta", "isotope": "14N", "quadrupole_coupling_size_MHz": 0.576, "highest_NQR_line_MHz": 0.476}, "N4": {"Vzz_1e21_V_per_m2": 0.79, "asymmetry": 0.34, "Vzz_axis": "along c (towards a neighbouring Ta)", "isotope": "14N", "quadrupole_coupling_size_MHz": 0.392, "highest_NQR_line_MHz": 0.327}, "N5": {"Vzz_1e21_V_per_m2": 0.99, "asymmetry": 0.38, "Vzz_axis": "at 84° to its shortest bond (to Ta)", "isotope": "14N", "quadrupole_coupling_size_MHz": 0.488, "highest_NQR_line_MHz": 0.413}, "N6": {"Vzz_1e21_V_per_m2": -2.1, "asymmetry": 0.15, "Vzz_axis": "towards a neighbouring Ta", "isotope": "14N", "quadrupole_coupling_size_MHz": 1.04, "highest_NQR_line_MHz": 0.818}}}, "ground_state": {"method": "r²SCAN", "program": "dft", "energy_above_hull_meV_per_atom": 44, "magnetic_order": "none"}, "notes_on_the_results": {"notes": ["By Löwdin's projections, N1's p orbital along the axis of Vzz holds 1.50 electrons, and the two across it 1.38 each on average; N3's p orbital along the axis of Vzz holds 1.44 electrons, and the two across it 1.40 each on average; N6's p orbital along the axis of Vzz holds 1.46 electrons, and the two across it 1.39 each on average. These counts move charge from anions to cations, so they compare only between sites with like neighbours, and to about 0.03 electron. In our tests an imbalance of under 0.2 electron followed the gradient poorly.", "At Hf, Ta1, Ta2 and Ta3, a coarser mesh of k-points may change the gradient by up to a quarter, or by 0.04 × 10²¹ V/m² where it is small."]}, "run_times": {"this_property": ["r²SCAN single point with electric field gradients, 2 runs (20 atoms): 12 s (400 k-points) and 31 s (900 k-points) on 16 vCPUs (AMD EPYC).", "r²SCAN single point (20 atoms, 400 k-points): 21 s on 16 vCPUs (AMD EPYC).", "Together these used 17 vCPU-minutes."]}}